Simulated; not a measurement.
{"formula": "(H3O)Al(H5O2)F5·2H2O", "space_group": "Pc", "property": "relaxed structure and formation energy", "method": {"name": "r²SCAN+rVV10", "program": "dft", "known_error": "On molecular and organic crystals with hydrogen in our tests, none with a Hubbard U, it put 14 formation energies 0.1 eV per atom below their measured enthalpies, and made volumes 5% too small, on average. Its competing phases and elements may have used one too. Put on one zero, their energies agreed within 0.13 meV per atom in nine of ten, but about one magnetic run in fifty ended in another state."}, "notes": ["A learned potential took the relaxation's first steps, and DFT finished it. No distortion of lower symmetry was looked for, except any that an order of spins or orbitals brings, so the crystal may be unstable against one.", "The hull is built from a list of measured and predicted phases of these elements, in the same method. Most of those were relaxed by a learned potential and then loosely by DFT, which in a few left the potential's cell as it was.", "The formation energy leaves out zero-point energy, which matters with so much hydrogen.", "A label such as O1 counts that element's sites, in the structure's order.", "The formation energy is relative to fcc Al, O₂ molecules, H₂ molecules and F₂ molecules.", "The gap in r²SCAN+rVV10 is typically 20 to 30% too narrow, by our tests."], "structure": {"cell": {"a": 7.798, "b": 3.635, "c": 13.51, "beta": 108.46}, "sites": [["Al", "2a", -0.0009, 0.017, 0.0008], ["O", "2a", 0.1544, 0.3878, 0.7855], ["O", "2a", 0.4704, 0.3087, 0.1751], ["O", "2a", 0.5001, 0.3542, 0.4966], ["O", "2a", 0.5375, 0.3173, 0.8339], ["O", "2a", 0.8506, 0.3864, 0.216], ["H", "2a", 0.1671, 0.2188, 0.7307], ["H", "2a", 0.1678, 0.2412, 0.8497], ["H", "2a", 0.3463, 0.2109, 0.1543], ["H", "2a", 0.3911, 0.2003, 0.4792], ["H", "2a", 0.4849, 0.4365, 0.1142], ["H", "2a", 0.5065, 0.4831, 0.7632], ["H", "2a", 0.5217, 0.4548, 0.8956], ["H", "2a", 0.606, 0.1915, 0.519], ["H", "2a", 0.6623, 0.2133, 0.8515], ["H", "2a", 0.8336, 0.2431, 0.1509], ["H", "2a", 0.8326, 0.2178, 0.2692], ["H", "2a", 1.003, 0.4964, 0.251], ["F", "2a", 0.1501, 0.0231, 0.1316], ["F", "2a", 0.1887, 0.0199, 0.952], ["F", "2a", 0.8067, 0.0243, 0.0477], ["F", "2a", 0.8437, 0.0244, 0.8693], ["F", "2a", 0.9975, 0.4809, 0.4997]], "relaxed_in": "r²SCAN+rVV10", "before_relaxation": {"source": "a calculated one from the Materials Project", "space_group": "Pc", "cell": {"a": 8.012, "b": 3.734, "c": 13.777, "beta": 107.99}, "sites": [["Al", "2a", 0, 0.0208, 0], ["O", "2a", 0.1418, 0.3741, 0.7804], ["O", "2a", 0.4577, 0.3407, 0.1752], ["O", "2a", 0.5012, 0.3528, 0.4976], ["O", "2a", 0.5442, 0.3235, 0.8346], ["O", "2a", 0.8549, 0.3518, 0.2182], ["H", "2a", 0.1535, 0.2076, 0.7262], ["H", "2a", 0.1559, 0.2343, 0.8451], ["H", "2a", 0.3364, 0.2409, 0.1555], ["H", "2a", 0.3949, 0.2009, 0.4776], ["H", "2a", 0.4755, 0.4583, 0.1145], ["H", "2a", 0.5038, 0.4791, 0.7599], ["H", "2a", 0.5275, 0.4558, 0.895], ["H", "2a", 0.6054, 0.1933, 0.5193], ["H", "2a", 0.6676, 0.2249, 0.8514], ["H", "2a", 0.8399, 0.2153, 0.1528], ["H", "2a", 0.8425, 0.1861, 0.2729], ["H", "2a", 0.9968, 0.4858, 0.249], ["F", "2a", 0.1524, 0.0283, 0.1283], ["F", "2a", 0.1821, 0.0227, 0.947], ["F", "2a", 0.8139, 0.0219, 0.0506], ["F", "2a", 0.8431, 0.0336, 0.8714], ["F", "2a", 0.9981, 0.4765, 0.4993]]}}, "values": {"formation_energy_eV_per_atom": -1.701, "energy_above_hull_meV_per_atom": 0, "cohesive_energy_eV_per_atom": 3.89, "band_gap_eV": 7.05, "gap_is_direct": false, "least_direct_gap_eV": 7.1, "density_g_per_cm3": 1.96, "volume_Å3_per_atom": 7.9, "magnetic_order": "none", "dimensions_of_bonding": 1, "is_polar": true, "nearest_neighbours_Å": {"O–H": 0.98, "H–F": 1.52, "Al–F": 1.79}, "neighbours": {"Al": "6 F at 1.79 to 1.83 Å [AlF₆ octahedron]", "O1 and O5": "3 H (2 at 0.99 and 1 at 1.20 Å)", "O2": "3 H (2 at 0.98 and 1 at 1.36 Å)", "O3": "2 H at 0.98 Å (108° apart)", "O4": "3 H (1 at 1.00, 1 at 1.01 and 1 at 1.09 Å)", "H1, H2, H3, H4, H8, H9, H10 and H11": "1 O at 0.98 to 1.00 Å, facing 1 F at 1.52 to 1.70 Å (O–H···F 168 to 179°)", "H5": "1 O at 0.98 Å, facing 1 O at 1.80 Å (O–H···O 176°)", "H6": "2 O at 1.09 and 1.36 Å (179° apart)", "H7": "1 O at 1.01 Å, facing 1 O at 1.59 Å (O–H···O 176°)", "H12": "2 O at 1.20 Å (179° apart)", "F1": "2 H at 1.57 and 1.61 Å (bonded to other atoms) and 1 Al at 1.79 Å", "F2, F3 and F4": "1 H at 1.52 to 1.56 Å (bonded to another atom) and 1 Al at 1.80 to 1.81 Å", "F5": "2 Al at 1.81 and 1.83 Å (179° apart)"}, "shortest_distances_of_other_pairs_Å": {"Al–Al": 3.64}, "lowest_mixture_of_other_formulas": [{"formula": "(H3O)3AlF6·3H2O", "space_group": "P-1", "share_of_atoms": 0.812, "formation_energy_eV_per_atom": -1.638, "structure_is_from": "the Materials Project"}, {"formula": "AlF3·3H2O", "space_group": "Pc", "share_of_atoms": 0.188, "formation_energy_eV_per_atom": -1.955, "structure_is_from": "our own calculations"}], "energy_above_that_mixture_meV_per_atom": -4}, "notes_on_the_results": {"notes": ["Through its 6 F, Al shares corners with 2 Al (Al–F–Al 179°). That count leaves out O.", "The strongest bonds, judged by their lengths, form chains and separate H₅O₂ and H₂O groups, and the shortest contact between those is H–F at 1.52 Å. Between atoms other than H it is O–F at 2.52 Å.", "Learned potentials relaxed some other structures of this formula and put them higher, and DFT didn't calculate them. The nearest is in space group P1, and is estimated to lie about 290 meV per atom higher.", "The relaxed crystal is itself among the listed phases, one from the Materials Project, and the Materials Project or the COD lists a sample in its space group.", "No moments survive from a start with parallel spins.", "The band gap is indirect, from the zone-boundary point k = (0.5, 0.5, 0) to Γ. The least direct gap lies at Γ. Here k is in the reciprocal axes of the conventional cell."]}, "run_times": {"relaxation_and_ground_state": ["The learned potential PET-MAD, first guess at the structure, which DFT may not use (46 atoms): 27 s on 4 vCPUs (AMD EPYC).", "r²SCAN+rVV10 single point (46 atoms, 24 k-points, spin-polarised): 13 s on 16 vCPUs (AMD EPYC).", "r²SCAN+rVV10 relaxation, 2 runs (46 atoms): 17 s (120 k-points, 2 steps) and 25 s (24 k-points, 10 steps) on 16 vCPUs (AMD EPYC).", "r²SCAN+rVV10 single point with band energies, 2 runs (46 atoms, 24 k-points): 9 s (bands at 10 k-points) and 19 s (bands at 69 k-points) on 16 vCPUs (AMD EPYC).", "Together these used 24 vCPU-minutes."]}}